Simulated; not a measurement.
{"series": "Binding of L, with a charge of 0, to give Ru(III) with 2 × L, at a net charge of +3", "what_changes": "the ligand L", "about": "These values are gathered from the members' own records, and the series may have further members that aren't given here. A pair of members is compared in the methods that have both. The methods disagree on it if two put it in opposite orders, each by more than any stated margin, and it's otherwise too close to tell if one is within that margin. Signs are counted likewise. A percentage is null where the mean size is within the margin. Agreement between methods doesn't show that they're right.", "quantities": [{"quantity": "log₁₀ K of binding, with 12 outer waters", "methods_and_checks": ["Single points in def2-TZVPD and SMD water, with any CCSD(T) in a local approximation (DLPNO) and near its basis limit, on B3LYP-D4's structures and vibrations of the lowest forms that a learned potential proposed, at 25 °C. Any CCSD(T) has ωB97M-V's outer waters. All methods share their arrangements, which scatter by about 6 kJ/mol a solute, so small differences between members may be chance. Against 553 binding constants that were measured, or follow from measured constants, ωB97M-V's values with 12 outer waters were 2.5 powers of ten off on average (50% of their mean size), with a mean error of +1.8. The other methods' average misses were: PBE0-D3(BJ) 3.3, r²SCAN-D4 2.9, CCSD(T) 2.5 (on 131). Between like-charged cases that differ only in the ion or the ligand, the 2741 changes were off by 67% of their measured mean size, and 92% of the 1754 of a power of ten or more had the right sign. Within one oxidation state, the 2708 changes were off by 67% of their measured mean size, and 92% of the 1736 of a power of ten or more had the right sign. The check of ωB97M-V, whose marks were 2 powers of ten, 50% and 85%, was missed."], "members": [{"member": "1,2,4-triazole, as C₂H₃N₃", "note": "[Ru(C₂H₃N₃)(H₂O)₅]³⁺ + C₂H₃N₃ ⇌ [Ru(C₂H₃N₃)₂(H₂O)₄]³⁺ + H₂O.", "ωB97M-V": 6.2, "PBE0-D3(BJ)": 6.6, "r²SCAN-D4": 6.5}, {"member": "ammonia, as NH₃", "note": "[Ru(NH₃)(H₂O)₅]³⁺ + NH₃ ⇌ [Ru(NH₃)₂(H₂O)₄]³⁺ + H₂O.", "ωB97M-V": 7.6, "PBE0-D3(BJ)": 8.3, "r²SCAN-D4": 7.2}, {"member": "benzotriazole, as C₆H₅N₃", "note": "[Ru(C₆H₅N₃)(H₂O)₅]³⁺ + C₆H₅N₃ ⇌ [Ru(C₆H₅N₃)₂(H₂O)₄]³⁺ + H₂O. Its record lists a doubt.", "ωB97M-V": 6.9, "PBE0-D3(BJ)": 7.6, "r²SCAN-D4": 8.4}, {"member": "ethanolamine, as C₂H₇NO", "note": "[Ru(C₂H₇NO)(H₂O)₄]³⁺ + C₂H₇NO ⇌ [Ru(C₂H₇NO)₂(H₂O)₂]³⁺ + 2 H₂O. Its record lists a doubt.", "ωB97M-V": 7.3, "PBE0-D3(BJ)": 9.2, "r²SCAN-D4": 7.8}, {"member": "ethylenediamine, as C₂H₈N₂", "note": "[Ru(C₂H₈N₂)(H₂O)₄]³⁺ + C₂H₈N₂ ⇌ [Ru(C₂H₈N₂)₂(H₂O)₂]³⁺ + 2 H₂O. Its record lists a doubt.", "ωB97M-V": 16.1, "PBE0-D3(BJ)": 17.7, "r²SCAN-D4": 14.9}, {"member": "hydroxylamine, as NH₂OH", "note": "[Ru(NH₂OH)(H₂O)₅]³⁺ + NH₂OH ⇌ [Ru(NH₂OH)₂(H₂O)₄]³⁺ + H₂O.", "ωB97M-V": 7.0, "PBE0-D3(BJ)": 7.5, "r²SCAN-D4": 8.8}, {"member": "imidazole, as C₃H₄N₂", "note": "[Ru(C₃H₄N₂)(H₂O)₅]³⁺ + C₃H₄N₂ ⇌ [Ru(C₃H₄N₂)₂(H₂O)₄]³⁺ + H₂O.", "ωB97M-V": 9.6, "PBE0-D3(BJ)": 9.2, "r²SCAN-D4": 9.3}, {"member": "pyrazole, as C₃H₄N₂", "note": "[Ru(C₃H₄N₂)(H₂O)₅]³⁺ + C₃H₄N₂ ⇌ [Ru(C₃H₄N₂)₂(H₂O)₄]³⁺ + H₂O.", "ωB97M-V": 8.4, "PBE0-D3(BJ)": 8.6, "r²SCAN-D4": 8.9}], "agreement": {"margin": 0.5, "all methods": {"on_each_member's_sign": {"agree": 8, "disagree": 0}, "on_each_pair's_order": {"agree": 15, "disagree": 5, "too_close_to_tell": 8}}, "PBE0-D3(BJ) against ωB97M-V": {"on_each_member's_sign": {"agree": 8, "disagree": 0}, "on_each_pair's_order": {"agree": 21, "disagree": 1, "too_close_to_tell": 6}, "mean_difference": 0.7, "mean_absolute_difference_as_percent_of_the_mean_size": 9.3, "mean_absolute_difference_in_changes_between_members_as_percent_of_their_mean_size": 27.7}, "r²SCAN-D4 against ωB97M-V": {"on_each_member's_sign": {"agree": 8, "disagree": 0}, "on_each_pair's_order": {"agree": 18, "disagree": 2, "too_close_to_tell": 8}, "mean_difference": 0.338, "mean_absolute_difference_as_percent_of_the_mean_size": 9.4, "mean_absolute_difference_in_changes_between_members_as_percent_of_their_mean_size": 37.9}}}, {"quantity": "log₁₀ K of binding, with no outer waters", "methods_and_checks": ["Single points in def2-TZVPD and SMD water, with any CCSD(T) in a local approximation (DLPNO) and near its basis limit, on B3LYP-D4's structures and vibrations of the lowest forms that a learned potential proposed, at 25 °C. Each species' form was chosen by ωB97M-V, allowing for outer waters, and so needn't be its lowest without them, or in another method. Against 553 binding constants that were measured, or follow from measured constants, ωB97M-V's values with no outer waters were 9.3 powers of ten off on average (185% of their mean size), with a mean error of +9.3. The other methods' average misses were: PBE0-D3(BJ) 10.0, r²SCAN-D4 10.1, LC-ωPBE-D3(BJ) 10.4, CCSD(T) 9.1 (on 188). Between like-charged cases that differ only in the ion or the ligand, the 2741 changes were off by 121% of their measured mean size, and 93% of the 1754 of a power of ten or more had the right sign. Within one oxidation state, the 2708 changes were off by 120% of their measured mean size, and 93% of the 1736 of a power of ten or more had the right sign. The check of ωB97M-V, whose marks were 2 powers of ten, 50% and 85%, was missed."], "members": [{"member": "1,2,4-triazole, as C₂H₃N₃", "note": "[Ru(C₂H₃N₃)(H₂O)₅]³⁺ + C₂H₃N₃ ⇌ [Ru(C₂H₃N₃)₂(H₂O)₄]³⁺ + H₂O.", "ωB97M-V": 8.3, "PBE0-D3(BJ)": 9.1, "r²SCAN-D4": 8.8, "LC-ωPBE-D3(BJ)": 9.0}, {"member": "ammonia, as NH₃", "note": "[Ru(NH₃)(H₂O)₅]³⁺ + NH₃ ⇌ [Ru(NH₃)₂(H₂O)₄]³⁺ + H₂O.", "ωB97M-V": 11.5, "PBE0-D3(BJ)": 12.5, "r²SCAN-D4": 11.5, "LC-ωPBE-D3(BJ)": 12.3}, {"member": "benzotriazole, as C₆H₅N₃", "note": "[Ru(C₆H₅N₃)(H₂O)₅]³⁺ + C₆H₅N₃ ⇌ [Ru(C₆H₅N₃)₂(H₂O)₄]³⁺ + H₂O. Its record lists a doubt.", "ωB97M-V": 7.0, "PBE0-D3(BJ)": 8.1, "r²SCAN-D4": 8.6, "LC-ωPBE-D3(BJ)": 8.1}, {"member": "ethanolamine, as C₂H₇NO", "note": "[Ru(C₂H₇NO)(H₂O)₄]³⁺ + C₂H₇NO ⇌ [Ru(C₂H₇NO)₂(H₂O)₂]³⁺ + 2 H₂O. Its record lists a doubt.", "ωB97M-V": 13.8, "PBE0-D3(BJ)": 14.7, "r²SCAN-D4": 14.3, "LC-ωPBE-D3(BJ)": 15.4}, {"member": "ethylenediamine, as C₂H₈N₂", "note": "[Ru(C₂H₈N₂)(H₂O)₄]³⁺ + C₂H₈N₂ ⇌ [Ru(C₂H₈N₂)₂(H₂O)₂]³⁺ + 2 H₂O. Its record lists a doubt.", "ωB97M-V": 23.2, "PBE0-D3(BJ)": 25.1, "r²SCAN-D4": 23.6, "LC-ωPBE-D3(BJ)": 25.7}, {"member": "hydroxylamine, as NH₂OH", "note": "[Ru(NH₂OH)(H₂O)₅]³⁺ + NH₂OH ⇌ [Ru(NH₂OH)₂(H₂O)₄]³⁺ + H₂O.", "ωB97M-V": 8.7, "PBE0-D3(BJ)": 9.9, "r²SCAN-D4": 11.0, "LC-ωPBE-D3(BJ)": 8.7}, {"member": "imidazole, as C₃H₄N₂", "note": "[Ru(C₃H₄N₂)(H₂O)₅]³⁺ + C₃H₄N₂ ⇌ [Ru(C₃H₄N₂)₂(H₂O)₄]³⁺ + H₂O.", "PBE0-D3(BJ)": 12.2, "r²SCAN-D4": 11.9, "LC-ωPBE-D3(BJ)": 12.4}, {"member": "pyrazole, as C₃H₄N₂", "note": "[Ru(C₃H₄N₂)(H₂O)₅]³⁺ + C₃H₄N₂ ⇌ [Ru(C₃H₄N₂)₂(H₂O)₄]³⁺ + H₂O.", "ωB97M-V": 7.8, "PBE0-D3(BJ)": 9.1, "r²SCAN-D4": 9.1, "LC-ωPBE-D3(BJ)": 8.7}]}, {"quantity": "the product's shortest bond from the centre to that ligand, in Å", "methods_and_checks": ["B3LYP-D4 in C-PCM water, with no outer waters. Each species' form was chosen by ωB97M-V, allowing for outer waters, and so needn't be its lowest without them, or in another method."], "members": [{"member": "1,2,4-triazole, as C₂H₃N₃", "note": "In [Ru(C₂H₃N₃)₂(H₂O)₄]³⁺.", "B3LYP-D4": 2.004}, {"member": "ammonia, as NH₃", "note": "In [Ru(NH₃)₂(H₂O)₄]³⁺.", "B3LYP-D4": 2.069}, {"member": "benzotriazole, as C₆H₅N₃", "note": "In [Ru(C₆H₅N₃)₂(H₂O)₄]³⁺.", "B3LYP-D4": 2.01}, {"member": "ethanolamine, as C₂H₇NO", "note": "In [Ru(C₂H₇NO)₂(H₂O)₂]³⁺.", "B3LYP-D4": 2.019}, {"member": "ethylenediamine, as C₂H₈N₂", "note": "In [Ru(C₂H₈N₂)₂(H₂O)₂]³⁺.", "B3LYP-D4": 2.075}, {"member": "hydroxylamine, as NH₂OH", "note": "In [Ru(NH₂OH)₂(H₂O)₄]³⁺.", "B3LYP-D4": 1.937}, {"member": "imidazole, as C₃H₄N₂", "note": "In [Ru(C₃H₄N₂)₂(H₂O)₄]³⁺.", "B3LYP-D4": 2.004}, {"member": "pyrazole, as C₃H₄N₂", "note": "In [Ru(C₃H₄N₂)₂(H₂O)₄]³⁺.", "B3LYP-D4": 1.995}]}]}